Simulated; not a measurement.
{"formula": "Sc2TeSe", "space_group": "P-6m2", "property": "relaxed structure and formation energy", "method": {"name": "r²SCAN", "program": "dft", "known_error": "On compounds other than oxides and halides in our tests, it missed measured formation enthalpies by 0.06 eV per atom and volumes by 1.6% on average. Its competing phases and elements may have used any of our builds. Put on one zero, their energies agreed within 0.13 meV per atom in nine of ten, but about one magnetic run in fifty ended in another state."}, "notes": ["A learned potential took the relaxation's first steps, and DFT finished it. No distortion of lower symmetry was looked for, except any that an order of spins or orbitals brings, so the crystal may be unstable against one.", "The values with spin–orbit coupling rest on a further run, with no atom moved. All the others leave it out.", "The hull is built from a list of measured and predicted phases of these elements, in the same method. Most of those were relaxed by a learned potential and then loosely by DFT, which in a few left the potential's cell as it was.", "In our tests the cohesive energies of 22 transition metals missed by 0.4 eV per atom on average, and a compound carries its elements' errors in proportion.", "The states at the Fermi level are averaged over about 0.1 eV."], "caution": "Some of these results are doubtful; see the notes after them.", "values": {"formation_energy_eV_per_atom": -1.545, "energy_above_hull_meV_per_atom": 66, "cohesive_energy_eV_per_atom": 4.76, "band_gap_eV": 0.0, "states_at_fermi_level_per_eV_per_atom": 0.59, "unenhanced_sommerfeld_coefficient_mJ_per_K2_per_mol_of_atoms": 1.38, "density_g_per_cm3": 5.33, "volume_Å3_per_atom": 23.1, "magnetic_order": "none", "formation_energy_with_spin_orbit_eV_per_atom": -1.539, "band_gap_with_spin_orbit_eV": 0.0, "states_at_fermi_level_with_spin_orbit_per_eV_per_atom": 0.59, "dimensions_of_bonding": 3, "is_polar": false, "nearest_neighbours_Å": {"Sc–Se": 2.78, "Sc–Te": 2.92}, "neighbours": {"Sc": "3 Se at 2.78 Å, 3 Te at 2.92 Å and 2 Sc at 3.17 and 3.64 Å [ScSe₃Te₃ octahedron, angles 85 to 92°]", "Te": "6 Sc at 2.92 Å", "Se": "6 Sc at 2.78 Å"}, "lowest_mixture_of_other_formulas": [{"formula": "ScSe", "space_group": "P6_3/mmc", "share_of_atoms": 0.5, "formation_energy_eV_per_atom": -1.836, "structure_is_by_analogy": true}, {"formula": "ScTe", "space_group": "P6_3/mmc", "share_of_atoms": 0.5, "formation_energy_eV_per_atom": -1.342, "structure_is_from": "the Materials Project"}], "energy_above_that_mixture_meV_per_atom": 44}, "structure": {"cell": {"a": 3.957, "c": 6.813}, "sites": [["Sc", "2g", 0, 0, 0.2673], ["Te", "1c", "1/3", "2/3", 0], ["Se", "1f", "2/3", "1/3", 0.5]], "relaxed_in": "r²SCAN", "before_relaxation": {"source": "a calculated one from the Open Quantum Materials Database", "space_group": "P-6m2", "cell": {"a": 3.905, "c": 6.884}, "sites": [["Sc", "2g", 0, 0, 0.2671], ["Te", "1c", "1/3", "2/3", 0], ["Se", "1f", "2/3", "1/3", 0.5]]}}, "notes_on_the_results": {"notes": ["Through its 3 Te and 3 Se, Sc shares faces with 2 Sc, edges with 6 Sc, and corners with 12 Sc (Sc–Se/Te–Sc 131 to 134°).", "The formation energy is relative to hcp Sc (ferromagnetic in r²SCAN, unlike the real metal; the moments lower that metal by about 40 meV per Sc atom), trigonal Te and trigonal Se.", "The crystal lies 66 meV per atom above another structure of this formula, one built by analogy with a form of Sc₂CTe, in space group P6_3/mmc. That structure has a formation energy of −1.611 eV per atom and 22.6 Å³ per atom, and is listed with 8 atoms in its primitive cell. On its own mesh of k-points, that structure's gap is zero in r²SCAN.", "The ScSe in the mixture lies 33 meV per atom below a measured form, which is in space group Fm-3m (COD 1537916).", "No lower state came from starting with parallel or opposed spins."]}, "run_times": {"relaxation_and_ground_state": ["The learned potential PET-MAD, first guess at the structure, which DFT may not use (4 atoms): 14 s on 4 vCPUs (AMD EPYC).", "r²SCAN single point, 11 runs: from 6 s (4 atoms, 486 k-points, light settings) to 20 s (8 atoms, 300 k-points, spin-polarised, light settings) on 4 vCPUs (AMD EPYC), summing to 2.0 min.", "r²SCAN relaxation (4 atoms, 600 k-points, 5 steps): 15 s on 4 vCPUs (AMD EPYC).", "r²SCAN relaxation (4 atoms, 2,890 k-points, 5 steps): 13 s on 16 vCPUs (AMD EPYC).", "r²SCAN single point with band energies (4 atoms, 600 k-points, bands at 218 k-points): 12 s on 4 vCPUs (AMD EPYC).", "r²SCAN single point with density of states (4 atoms, 2,025 k-points): 14 s on 4 vCPUs (AMD EPYC).", "r²SCAN+SOC single point with density of states (4 atoms, 2,025 k-points): 19 s on 16 vCPUs (AMD EPYC).", "Together these used 20 vCPU-minutes."]}}